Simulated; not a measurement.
{"formula": "GeSi", "space_group": "F-43m", "property": "point defect", "of": {"defect": "Al on Ge's site"}, "method": {"name": "r²SCAN supercell at one k-point, searched from several starting structures in PBEsol, corrected for its size, and set against HSE06's band edges, with the energies of the states that are stable or nearly so from a larger supercell of 128 atoms", "program": "VASP 6.6.1, with our DFT code for the band edges and the permittivity, and pydefect 0.10.1 for the correction", "known_error": "Twenty-four acceptors' levels were 0.26 eV from measured ones on average, and mostly too deep; formation energies were 0.5 eV off for Schottky and Frenkel pairs, nearly all in halides, and a like calculation of neutral oxygen vacancies was 0.8 eV off; those tests had no larger supercell, with which 21 acceptors' error fell from 0.22 to 0.16 eV."}, "notes": ["Charges from +1 to −1 were calculated, in a supercell of 54 atoms whose images lie 11.8 Å apart. There, at one mean-value k-point, away from Γ, VASP relaxed eight defect structures with PBEsol, and then, with r²SCAN, the best at each charge that the defect held. A relaxation stops, often at its first step in the second functional, once it is predicted to gain under 4 meV more in the first or 8 meV in the second, and that gain is counted. One that runs out of steps may have up to 50 meV left. The size correction (after Kumagai and Oba) uses a static permittivity of 13.0.", "Only the nearest neighbours are listed, so longer bonds may be left out."], "caution": "Some of these results are doubtful; see the notes after them.", "structure": {"cell": {"a": 5.545}, "sites": [["Ge", "4a", 0, 0, 0], ["Si", "4c", 0.25, 0.25, 0.25]], "relaxed_in": "r²SCAN", "starting_structure": "a calculated one from the Materials Project"}, "values": {"host_band_gap_eV": 1.1, "stable_charges": [0, -1], "transition_levels": [{"charges": "0/-1", "above_valence_band_eV": 0.03, "below_conduction_band_eV": 1.07, "kind": "shallow acceptor"}], "formation_energy_with_fermi_level_at_valence_band_top_eV": {"0": 1.04, "-1": 1.07}, "formation_energy_with_fermi_level_in_mid_gap_eV": 0.52, "growth_for_these_energies": {"favours_the_defect": "most", "chemical_potentials_from_elements_at_0_K_eV": {"Al": 0.0, "Ge": 0.0}, "in_equilibrium_with": ["the phases into which the crystal would decompose, in its place", "elemental Al", "elemental Ge"]}}, "ground_state": {"method": "r²SCAN", "program": "our DFT code", "energy_above_hull_meV_per_atom": 13, "magnetic_order": "none"}, "notes_on_the_results": {"notes": ["Aligned by the mean electrostatic potential, HSE06's valence-band top lies 0.20 eV below r²SCAN's, and its conduction-band bottom 0.13 eV above r²SCAN's, whose gap is 0.78 eV with the supercell's settings. Unless it is said below, a deep level stays put while those edges move, so its depth changes by that edge's shift.", "With r²SCAN, VASP also relaxed the states that are stable or nearly so in a larger supercell, of 128 atoms whose images lie 15.7 Å apart, and corrected them likewise. That changed their energies by −0.01 eV at −1. The results include those changes, while the structures and any other state's energy are the first cell's. Counting from the valence-band top, the first cell alone gave (0/−1) shallow, about 0.032 eV from the valence-band top by a hydrogen-like model.", "The level (0/−1) is shallow: no deeper state of its hole was found by a search that began in PBEsol, and a hydrogen-like model with a calculated band mass of 0.4 free-electron masses binds it by roughly 0.032 eV.", "At a charge of −1, it has 4 Si at 2.40 Å, where Ge had 4 Si at 2.40 Å.", "These energies put the crystal 13 meV per atom above its competing phases of other formulas, which is within the functional's error, so it is taken as level with them, which narrows the chemical potentials' range or fixes them.", "With the Fermi level less than 0.03 eV below the conduction-band bottom its energy is below zero, so it would form until it had pushed the Fermi level back.", "Another form of this crystal is 5 meV per atom lower, so this one may be unstable to a distortion that this supercell can't hold.", "The functionals r²SCAN, HSE06 and DD-RSH-CAM agree that this defect can turn negative (an acceptor level), and that it is stable at a charge of 0 and −1. A level counts here however deep it is, and needn't dope the crystal. The one level that can be compared is (0/−1): r²SCAN, HSE06 and DD-RSH-CAM make it shallow by the same hydrogen-like model, and differ by under 1% of the gap. These results aren't independent: each hybrid starts from r²SCAN's structures and spins and tries no other charge, and r²SCAN takes HSE06's band edges.", "Across a series of dopants on Ge's site in this crystal, r²SCAN, HSE06 and DD-RSH-CAM mostly agree on the trend of the levels that all three give as values. Among 18 dopants, 131 pairs of those levels have the same charges and lie at least 5% of the gap apart in some functional, and all three put 125 of these pairs in the same order. That leaves out any level that one of them doesn't settle, on which they may agree less. On whether a dopant can turn positive, negative, both or neither anywhere in the gap, they agree for 22 of the 24 whose stable charges all three give.", "The remaining notes are on the crystal's structure and ground state.", "At its size, the gap in r²SCAN is typically 20 to 40% too narrow, by our tests, and can be under half the real one."]}, "run_times": {"this_property": ["Our DFT code, r²SCAN single point (2 atoms, 6×6×6 k-mesh): 2 s on 4 vCPUs (AMD EPYC 9R05).", "Our DFT code, HSE06 single point with band energies (2 atoms, 7×7×7 k-mesh, bands at 3 k-points): 6 s on 16 vCPUs (AMD EPYC).", "Our DFT code, r²SCAN single point with band energies (2 atoms, 432 k-points, bands at 4 k-points): 3 s on 4 vCPUs (Intel Xeon 6975P-C).", "Our DFT code, r²SCAN DFPT Γ-point phonons, permittivity and Born charges with their ground state (2 atoms, 7×7×7 k-mesh, 10×10×10 k-mesh for the density and further k-points of its own for the field's response): 12 s on 4 vCPUs (Intel Xeon 6975P-C).", "pydefect, finite-size charge corrections, 8 runs: 1 to 4 s each on 4 vCPUs (AMD EPYC), summing to 17 s.", "Its runs, timed or not, include those on the perfect crystal, and any on an element, but not those behind its hull of competing phases."]}}